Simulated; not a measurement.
{"formula": "La2Pd4GaSi3", "space_group": "P-4m2", "property": "electric field gradients and quadrupole couplings", "method": {"name": "r²SCAN", "program": "our DFT code", "known_error": "In our tests on 74 crystals, 83 quadrupole couplings of various elements lay typically 10% from the measured ones, and within 25% four times in five, though small ones can be far off."}, "notes": ["The gradients are for atoms at rest. Vzz is the tensor's principal value of largest size. A coupling is the size of eQVzz/h, for the isotope's tabulated quadrupole moment Q (Stone, IAEA, INDC(NDS)-0833, 2021). A site's number counts its element's sites in the structure's order."], "caution": "Some of these results are doubtful; see the notes after them.", "values": {"sites": {"La": {"Vzz_1e21_V_per_m2": 4.87, "asymmetry": 0.27, "isotope": "139La", "quadrupole_coupling_size_MHz": 24.3, "highest_NQR_line_MHz": 5.16}, "Pd1": {"Vzz_1e21_V_per_m2": 2.05, "asymmetry": 0.0, "isotope": "105Pd", "quadrupole_coupling_size_MHz": 32.8, "highest_NQR_line_MHz": 9.83}, "Pd2": {"Vzz_1e21_V_per_m2": 2.18, "asymmetry": 0.0, "isotope": "105Pd", "quadrupole_coupling_size_MHz": 34.9, "highest_NQR_line_MHz": 10.5}, "Pd3": {"Vzz_1e21_V_per_m2": 3.03, "asymmetry": 0.3, "isotope": "105Pd", "quadrupole_coupling_size_MHz": 48.3, "highest_NQR_line_MHz": 14.3}, "Ga": {"Vzz_1e21_V_per_m2": -5.25, "asymmetry": 0.0, "Vzz_axis": "along c", "isotope": "69Ga", "quadrupole_coupling_size_MHz": 21.7, "highest_NQR_line_MHz": 10.9}, "Si1": {"Vzz_1e21_V_per_m2": -2.84, "asymmetry": 0.0}, "Si2": {"Vzz_1e21_V_per_m2": 0.04}}}, "structure": {"cell": {"a": 4.308, "c": 10.036}, "sites": [["La", "2g", 0, 0.5, 0.2523], ["Pd", "1a", 0, 0, 0], ["Pd", "1b", 0.5, 0.5, 0], ["Pd", "2g", 0, 0.5, 0.6303], ["Ga", "1c", 0.5, 0.5, 0.5], ["Si", "1d", 0, 0, 0.5], ["Si", "2g", 0, 0.5, 0.875]], "relaxed_in": "r²SCAN", "starting_structure": "a calculated one from the Alexandria database"}, "ground_state": {"method": "r²SCAN", "program": "our DFT code", "energy_above_hull_meV_per_atom": 9, "magnetic_order": "none"}, "notes_on_the_results": {"notes": ["By Löwdin's projections, Ga's p orbital along the axis of Vzz holds 0.85 electrons, and the two across it 0.71 each on average. These counts move charge from anions to cations, so they compare only between sites with like neighbours, and to about 0.03 electron. In our tests an imbalance of under 0.2 electron followed the gradient poorly.", "The gradient at Pd1, Pd2 and Pd3 is what is left of large parts that cancel. In our repeats of gradients over 0.3 × 10²¹ V/m² that passed our other checks, our DFT code's and VASP's sizes differed by over a quarter at 3 of 36 sites of Pd and 12 of 55 of Pt.", "At La, Pd1, Pd2, Pd3, Si1 and Si2, a coarser mesh of k-points may change the gradient by up to a quarter, or by 0.04 × 10²¹ V/m² where it is small.", "At Si2 the asymmetry comes out as 0.33. Only Vzz is given as a value, and it shows only that the gradient is near zero, since in a metal so small a one may be mostly the k-mesh's noise."]}, "run_times": {"this_property": ["Our DFT code, r²SCAN single point with electric field gradients (10 atoms, 2,250 k-points): 26 s on 16 vCPUs (AMD EPYC).", "Our DFT code, r²SCAN single point with electric field gradients (10 atoms, 968 k-points): 47 s on 4 vCPUs (AMD EPYC).", "Our DFT code, r²SCAN single point (10 atoms, 486 k-points): 36 s on 4 vCPUs (AMD EPYC).", "Together these used 12 vCPU-minutes."]}}